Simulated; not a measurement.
{"formula": "YbNi2", "space_group": "Fd-3m", "property": "plasma frequency and Fermi velocity", "method": {"name": "r²SCAN", "program": "The DFT code and BoltzTraP2 26.3.1", "known_error": "In our tests on 28 metals, its plasma frequencies missed the measured ones by 13% in the median and were mostly too high, most of all in the magnets Fe and FeSn, at 1.7 and 2.6 times the measured."}, "notes": ["BoltzTraP2 interpolated the bands from 84 irreducible k-points. The sums over the Fermi surface are at 300 K, without spin–orbit coupling. The plasma frequency is Drude's, unscreened. All electrons are taken to have one mean free path λ, which isn't calculated. Correlations that make electrons heavier are left out.", "These are the figures of the magnetic order that is given, and can change much with that order.", "The remaining notes are on the crystal's structure and ground state.", "r²SCAN binds trivalent Yb too weakly, by about 0.6 eV for each Yb atom beyond its usual error, and divalent YbCl₂ by 0.4, in our tests against measurement. It also puts Yb's filled 4f levels too high, which narrows the gap of a compound of divalent Yb or closes it."], "caution": "The crystal's structure or ground state is in some doubt; see the notes after the results.", "structure": {"origin_choice": 2, "cell": {"a": 7.051}, "sites": [["Yb", "8a", 0.125, 0.125, 0.125], ["Ni", "16d", 0.5, 0.5, 0.5]], "relaxed_in": "r²SCAN", "starting_structure": "a measured one from the Crystallography Open Database"}, "values": {"plasma_frequency_eV": 3.14, "rms_fermi_velocity_1e5_m_per_s": 1.98, "resistivity_times_mean_free_path_1e-16_ohm_m2": 12.8, "spin_polarisation_of_current_percent": 27}, "ground_state": {"method": "r²SCAN", "program": "dft", "energy_above_hull_meV_per_atom": 0, "magnetic_order": "ferromagnetic"}, "notes_on_the_results": {"notes": ["The mean plasma frequency is 2.50 eV for the majority spin and 1.89 eV for the minority spin, which add in squares. In these sums the two spins have 0.25 and 1.16 states per eV and atom, with root-mean-square velocities of 3.75 and 1.31 × 10⁵ m/s. With one relaxation time, the current's spin polarisation is 27%, in favour of the majority spin.", "The remaining notes are on the crystal's structure and ground state.", "Learned potentials relaxed some other structures of this formula and put them higher, and DFT didn't calculate them, so one may still be lower.", "DFT often gives a metal weak moments that the real one lacks, so this one's may not be real.", "Spin–orbit coupling takes the ground state's density of states at the Fermi level from 1.66 to 2.73 per eV per atom. So large a change may come from a sharp peak, and is then unreliable."]}, "run_times": {"this_property": ["r²SCAN single point with band energies, 2 runs (6 atoms, 1,024 k-points, spin-polarised): 69 s (bands at 45 k-points) and 73 s (bands at 84 k-points) on 4 vCPUs (AMD EPYC).", "r²SCAN single point with band energies (6 atoms, 1,024 k-points, bands at 320 k-points, spin-polarised): 39 s on 16 vCPUs (AMD EPYC).", "BoltzTraP2, band interpolation and Boltzmann transport, 2 runs (6 atoms, 35 bands): 20 s (84 irreducible k-points) and 24 s (45 irreducible k-points) on 4 vCPUs (AMD EPYC).", "Together these used 23 vCPU-minutes."]}}